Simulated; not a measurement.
{"formula": "Ba3BiN2", "space_group": "Cmcm", "property": "magnetic ground state among collinear orders", "method": {"name": "r²SCAN+rVV10", "program": "dft", "known_error": "On insulators without a U in our tests, it told rightly whether a magnet has a net moment or is an antiferromagnet in 124 of 135, missed measured ordered moments by 0.4 μB on average, and gave an order to 9 of 22 that really have none. Its competing phases and elements may have used any of our builds. Put on one zero, their energies agreed within 0.13 meV per atom in nine of ten, but about one magnetic run in fifty ended in another state."}, "notes": ["The moments are spins alone, and a site's is that within a sphere whose radius is about 0.4 of its atom's shortest bond.", "The values with spin–orbit coupling rest on a further run, with no atom moved and the spins started along c. All the others leave it out.", "Without spin–orbit coupling, the gap in r²SCAN+rVV10 of a compound of Pb, Bi or Po can be far wider than the real one, as it is in PbTe and Bi₂Te₃."], "caution": "Some of these results are doubtful; see the notes after them.", "values": {"magnetic_order": "antiferromagnetic", "kind_of_order_is_decided_in_this_method": true, "net_moment_μB_per_formula_unit": 0.0, "site_moments_μB": {"N": [0.2, -0.2]}, "with_spin_orbit": {"sizes_of_spin_moments_μB": {"N": 0.2}}, "without_it_on_the_same_k_points": {"sizes_of_spin_moments_μB": {"N": 0.2}}, "list_of_orders": [{"order": "the ground state's order (spins opposed in none of the N–N pairs at 3.27 Å and half at 7.18 Å)", "energy_meV_per_magnetic_atom": -3.1}, {"order": "spins opposed in half of the N–N pairs at 3.27 Å and all at 7.18 Å", "energy_meV_per_magnetic_atom": -1.4}, {"order": "spins opposed in all of the N–N pairs at 3.27 Å and none at 7.18 Å", "energy_meV_per_magnetic_atom": -1.3}, {"order": "spins opposed in half of the N–N pairs at 3.27 Å and none at 7.18 Å", "energy_meV_per_magnetic_atom": -1.3}, {"order": "parallel spins", "energy_meV_per_magnetic_atom": 0}]}, "structure": {"cell": {"a": 8.555, "b": 13.076, "c": 6.542}, "sites": [["Ba", "4c", 0, 0.1535, 0.25], ["Ba", "8g", 0.2294, 0.412, 0.25], ["Bi", "4c", 0, 0.6706, 0.25], ["N", "8e", 0.0771, 0, 0]], "relaxed_in": "r²SCAN+rVV10", "starting_structure": "a calculated one from the Alexandria database"}, "ground_state": {"method": "r²SCAN+rVV10", "program": "dft", "energy_above_hull_meV_per_atom": 87}, "notes_on_the_results": {"notes": ["By their coarse meshes of k-points, the list's energies can be several meV off.", "Spins are parallel out to 6.67 Å, and opposed in half of the N–N pairs at 7.18 Å and in all at 7.24 Å. The spins form (110) layers 1.1 to 6.1 Å apart, two up and two down.", "This is the lowest state found from ten collinear starts. The list's distances and energies, per N, are from rougher runs with fewer k-points, on the structure relaxed from parallel spins. With the full k-points, and relaxed only where that promised a gain, this state lies 1.5 meV per N below parallel spins. Relaxing this order promised next to no gain, so its structure is the one to which the parallel start relaxed. The list leaves out further states, from −1.2 up."]}}